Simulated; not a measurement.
{"formula": "HfZrMoPt", "space_group": "P4mm", "property": "electric field gradients and quadrupole couplings", "method": {"name": "r²SCAN", "program": "dft", "known_error": "These runs use's own PAW data, which differ from the ground state's."}, "notes": ["The gradients are for atoms at rest. Vzz is the tensor's principal value of largest size. A coupling is the size of eQVzz/h, for the isotope's tabulated quadrupole moment Q (Stone, IAEA, INDC(NDS)-0833, 2021).", "Spin–orbit coupling is left out, which can move the gradients at and beside Hf and Pt. In our tests it moved some heavy elements' by next to nothing, and Bi's in Bi₂Se₃ by over half.", "We haven't compared a gradient at Pt with measurement, so the known error doesn't cover it."], "caution": "Some of these results are doubtful; see the notes after them.", "values": {"sites": {"Hf": {"Vzz_1e21_V_per_m2": 7.58, "asymmetry": 0.0, "isotope": "177Hf", "quadrupole_coupling_size_MHz": 617, "highest_NQR_line_MHz": 132}, "Zr": {"Vzz_1e21_V_per_m2": 2.84, "asymmetry": 0.0, "isotope": "91Zr", "quadrupole_coupling_size_MHz": 12.1, "highest_NQR_line_MHz": 3.62}, "Mo": {"Vzz_1e21_V_per_m2": 7.78, "asymmetry": 0.0, "isotope": "95Mo", "quadrupole_coupling_size_MHz": 4.14, "highest_NQR_line_MHz": 1.24}, "Pt": {"Vzz_1e21_V_per_m2": -29.0, "asymmetry": 0.0, "Vzz_axis": "along c (towards a neighbouring Mo)"}}}, "structure": {"cell": {"a": 3.349, "c": 6.509}, "sites": [["Hf", "1a", 0, 0, 0], ["Zr", "1a", 0, 0, 0.4882], ["Mo", "1b", 0.5, 0.5, 0.2433], ["Pt", "1b", 0.5, 0.5, 0.7484]], "relaxed_in": "r²SCAN", "starting_structure": "a calculated one from the Alexandria database"}, "ground_state": {"method": "r²SCAN", "program": "dft", "energy_above_hull_meV_per_atom": 32, "magnetic_order": "none"}, "notes_on_the_results": {"notes": ["By Löwdin's projections in the DFT code, Pt's d orbitals hold 8.94 electrons, and dxy + dx²−y² − (dxz + dyz)/2 − dz² is +0.07, with z along the axis of Vzz. These counts move charge from anions to cations, so they compare only between sites with like neighbours, and to about 0.03 electron. A positive imbalance makes Vzz more positive, but uneven p orbitals, which aren't counted, often outweigh it.", "The gradient at Pt is what is left of large parts that cancel.", "At Hf, Zr and Mo, a coarser mesh of k-points may change the gradient by up to a quarter, or by 0.04 × 10²¹ V/m² where it is small."]}, "run_times": {"this_property": ["r²SCAN single point with electric field gradients (4 atoms, 13,750 k-points): 4.4 min on 4 vCPUs (Intel Xeon).", "r²SCAN single point with electric field gradients on a coarser k-mesh as a check (4 atoms, 5,202 k-points): 96 s on 4 vCPUs (Intel Xeon).", "r²SCAN single point (4 atoms, 2,744 k-points): 39 s on 4 vCPUs (AMD EPYC).", "Together these used 27 vCPU-minutes."]}}